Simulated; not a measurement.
{"series": "Sharp joins of Ru and rock-salt TaN", "what_changes": "their faces or their orientation, and with those the strains of the match", "about": "These values are gathered from the members' own records, and the series may have further members that aren't given here. A pair of members is compared in the methods that have both. The methods disagree on it if two put it in opposite orders, each by more than any stated margin, and it's otherwise too close to tell if one is within that margin. Signs are counted likewise. A percentage is null where the mean size is within the margin. Agreement between methods doesn't show that they're right.", "quantities": [{"quantity": "the specific resistance at 300 K, in fΩ m²"}, {"quantity": "the work of adhesion (the least, where several interfaces were parted), in J/m²", "methods_and_checks": ["Plane-wave DFT, at 0 K, with the other methods as single points. Works of adhesion missed our lab check, on 12 similar pairs, nearly all with Cu. Clean cells at 0 K differed from the measurements, most of which were made hot, by 99% of their size on average (10 too high)."], "members": [{"member": "N-terminated rock-salt TaN(111) | Ru(0001)", "note": "3:4 cells of TaN:Ru, with their closest rows of metal atoms 30° apart and strains of up to 0.2%. At the TaN's face with the upper Ru, 2 of the outer plane's 3 Ta atoms in a repeat lie 1.8 to 1.9 Å out from their sites, beyond the outer N plane's mean height. So that face is N-terminated only as it was cut. Beneath that N plane, one level of the TaN is crossed by only 3 Ta–N bonds under 2.6 Å, for the crystal's 9. Its work is counted to the lower of two forms of the bare TaN, rebuilt or as cut, and so needn't be that of a quick cleavage. No cut within the TaN was tried, though one through its thinned Ta plane may well be weaker.", "r²SCAN": 2.52, "PBEsol": 2.26, "RPBE": 2.06}, {"member": "Ta-terminated rock-salt TaN(111) | Ru(0001)", "note": "3:4 cells of TaN:Ru, with their closest rows of metal atoms 30° apart and strains of up to 0.2%. These values are for the TaN's ideal Ta face. The lowest form that we found with N moved out from beneath such a face (1 N, where each plane has 3 sites) is 0.22 J/m² higher in r²SCAN (4% of that interface's work). So small a repeat can't show whether a smaller share would gain.", "r²SCAN": 5.83, "PBEsol": 6.01, "RPBE": 5.04}], "agreement": {"margin": 0.05, "all methods": {"on_each_member's_sign": {"agree": 2, "disagree": 0}, "on_each_pair's_order": {"agree": 1, "disagree": 0}}, "PBEsol against r²SCAN": {"on_each_member's_sign": {"agree": 2, "disagree": 0}, "on_each_pair's_order": {"agree": 1, "disagree": 0}, "mean_difference": -0.04, "mean_absolute_difference_as_percent_of_the_mean_size": 5.3, "mean_absolute_difference_in_changes_between_members_as_percent_of_their_mean_size": 13.3}, "RPBE against r²SCAN": {"on_each_member's_sign": {"agree": 2, "disagree": 0}, "on_each_pair's_order": {"agree": 1, "disagree": 0}, "mean_difference": -0.625, "mean_absolute_difference_as_percent_of_the_mean_size": 15.0, "mean_absolute_difference_in_changes_between_members_as_percent_of_their_mean_size": 10.0}}}]}